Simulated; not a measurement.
{"formula": "LiGa2NbO6", "space_group": "C2/c", "property": "electric field gradients and quadrupole couplings", "method": {"name": "r²SCAN", "program": "dft", "known_error": "In our tests on 74 crystals, 83 quadrupole couplings of various elements lay typically 10% from the measured ones, and within 25% four times in five, though small ones can be far off."}, "notes": ["The gradients are for atoms at rest. Vzz is the tensor's principal value of largest size. A coupling is the size of eQVzz/h, for the isotope's tabulated quadrupole moment Q (Stone, IAEA, INDC(NDS)-0833, 2021). A site's number counts its element's sites in the structure's order.", "The remaining notes are on the crystal's structure and ground state.", "In a wide-gap oxide of Ti, V, Nb, Ta, Mo or W, the gap in r²SCAN is typically 0 to 15% below the measured edge of absorption, by our tests."], "values": {"sites": {"Li": {"Vzz_1e21_V_per_m2": 0.048, "asymmetry": 0.39, "isotope": "7Li", "quadrupole_coupling_size_MHz": 0.046, "highest_NQR_line_MHz": 0.024}, "Ga": {"Vzz_1e21_V_per_m2": -3.06, "asymmetry": 0.16, "Vzz_axis": "at 25° to its shortest bond (to O)", "isotope": "69Ga", "quadrupole_coupling_size_MHz": 12.7, "highest_NQR_line_MHz": 6.36}, "Nb": {"Vzz_1e21_V_per_m2": -13.6, "asymmetry": 0.22, "isotope": "93Nb", "quadrupole_coupling_size_MHz": 105, "highest_NQR_line_MHz": 17.5}, "O1": {"Vzz_1e21_V_per_m2": 5.34, "asymmetry": 0.39, "isotope": "17O", "quadrupole_coupling_size_MHz": 3.3, "highest_NQR_line_MHz": 0.964}, "O2": {"Vzz_1e21_V_per_m2": 5.41, "asymmetry": 0.29, "isotope": "17O", "quadrupole_coupling_size_MHz": 3.35, "highest_NQR_line_MHz": 0.988}, "O3": {"Vzz_1e21_V_per_m2": -8.63, "asymmetry": 0.39, "isotope": "17O", "quadrupole_coupling_size_MHz": 5.34, "highest_NQR_line_MHz": 1.56}}}, "structure": {"cell": {"a": 9.64, "b": 9.098, "c": 5.225, "beta": 99.73}, "sites": [["Li", "4e", 0, 0.0954, 0.25], ["Ga", "8f", 0.1871, 0.4115, 0.3097], ["Nb", "4e", 0, 0.755, 0.25], ["O", "8f", 0.1061, 0.2672, 0.0938], ["O", "8f", 0.1187, 0.0995, 0.6309], ["O", "8f", 0.1331, 0.4152, 0.633]], "relaxed_in": "r²SCAN", "starting_structure": "a calculated one from the Alexandria database"}, "ground_state": {"method": "r²SCAN", "program": "dft", "energy_above_hull_meV_per_atom": 48, "magnetic_order": "none"}, "notes_on_the_results": {"notes": ["By Löwdin's projections, Ga's p orbital along the axis of Vzz holds 0.43 electrons, and the two across it 0.42 each on average. These counts move charge from anions to cations, so they compare only between sites with like neighbours, and to about 0.03 electron. In our tests an imbalance of under 0.2 electron followed the gradient poorly."]}, "run_times": {"this_property": ["r²SCAN single point with electric field gradients (20 atoms, 196 k-points): 14 s on 16 vCPUs (Intel Xeon).", "r²SCAN single point (20 atoms, 196 k-points): 34 s on 16 vCPUs (Intel Xeon).", "Together these used 13 vCPU-minutes."]}}